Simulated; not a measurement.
{"formula": "Sc4GeAs2S", "space_group": "P2/m", "property": "Bader charges", "method": {"name": "r²SCAN, with Bader's analysis of the density", "program": "our DFT code", "known_error": "In our tests on over 100 crystals, our DFT code's and VASP's mean charges of an element differed by 0.01 e in the median, and by about 0.3 e at most, in perchlorates, where our DFT code's match a calculation with all the electrons."}, "notes": ["Sites are numbered by element in the order of the structure's list, and are given only where an element's atoms differ by 0.05 e or more.", "A Bader charge is not an oxidation state: in a salt it's usually smaller, and in an alloy it also counts how the atoms share the space.", "Our own script averages the atoms' charges, and gives any maximum of the density on a bond between two like atoms of a non-metal or metalloid to those atoms.", "Electrons between the atoms, as in an electride, count as an atom's unless the density has a maximum there."], "structure": {"cell": {"a": 6.638, "b": 3.829, "c": 6.667, "beta": 109.28}, "sites": [["Sc", "2m", 0.2493, 0, 0.7529], ["Sc", "2n", 0.2485, 0.5, 0.2509], ["Ge", "1a", 0, 0, 0], ["As", "1e", 0.5, 0.5, 0], ["As", "1g", 0.5, 0, 0.5], ["S", "1f", 0, 0.5, 0.5]], "relaxed_in": "r²SCAN", "starting_structure": "a calculated one from the Alexandria database"}, "values": {"mean_charges_e": {"Sc": 1.65, "Ge": -1.75, "As": -1.69, "S": -1.47}, "charges_of_unlike_sites_e": {"Sc1": 1.68, "Sc2": 1.62}, "mean_basin_volumes_Å3": {"Sc": 11.1, "Ge": 29.8, "As": 29.6, "S": 26.6}}, "ground_state": {"method": "r²SCAN", "program": "our DFT code", "energy_above_hull_meV_per_atom": 20, "magnetic_order": "none"}, "run_times": {"this_property": ["Our DFT code, r²SCAN single point with Bader charges (8 atoms, 560 k-points): 14 s on 16 vCPUs (AMD EPYC)."]}}